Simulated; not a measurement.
{"step": "Ta(NH)F2* → TaF2* + NH*", "face": "ε-TaN(10-11)", "about": "Part of a network of reactions for the thermal atomic layer deposition of TaN on itself. The slab was cut from the crystal at rev-vdW-DF2's lattice (a = 5.210, c = 2.913 Å), and is 9.2 Å thick, with its lowest 58% of atoms held and N outermost. In rev-vdW-DF2 it had the lowest surface energy of 12 endings with the film's own formula, of 4 low-index faces that aren't polar, each in its smallest cell. In rev-vdW-DF2's tests of this slab with Cl, CO and an adatom, a finer k-mesh than the energies' moved an energy of adsorption by up to 0.02 eV (0.7%), a wider cell (where the site was the same) by 0.006 eV (0.3%), and more held layers by 0.03 eV (1.1%), where the percentages are of those energies' mean size. Vibrations are taken on a rigid slab, so by the reduced mass the stretch of a bond to one of its N, other than H's, can be a quarter or more too low. The film is taken to be this form of the crystal, though it may grow in another, or be amorphous.", "method": "Plane-wave PAW DFT in our DFT code. rev-vdW-DF2 made the structures and vibrations, from starts that learned potentials proposed, and r²SCAN+rVV10, optB88-vdW and RPBE are single points on those structures. optB88-vdW is close kin to rev-vdW-DF2, so their agreement shows little, and RPBE has no dispersion, so it binds large fragments too weakly. A star marks what is adsorbed. Each fragment is alone in its cell on a clean face, where a film that grows is crowded and rough. Energies are electronic, with no zero-point energy unless they say so. The slab is Ta48N48, with its lowest 56 atoms held, in a cell of 1.12 nm² by 25 Å, with a dipole correction. Its k-mesh is 2×2 shifted for structures and 3×3 shifted for energies, which are extrapolated from a Gaussian smearing of 0.2 eV. Each energy had a search for lower electronic states. rev-vdW-DF2's also tested for a magnet, and the other methods have spin only where it found one. Wavenumbers are with the slab held still, so by the reduced mass the stretch of a bond to one of its atoms is too low, by up to about half where that atom is much the lighter. Reactants and products are each at their lowest found, and apart, from runs that aren't among those timed here. Atoms count as bonded within 1.22 times the sum of their covalent radii plus 0.1 Å, and hollows of different stacking aren't told apart.", "search": "The learned potential PET-MAD began 18 scans and 40 guesses with the bonds half made, and refined the lowest, which it also tried at 24 other places. Another learned potential climbed from 32 copies of the lowest tops. DFT tried 2 of the lowest paths, and a lower one may exist. Moves between sites and conformers are taken to be faster than the step. One calculator jumped between all these structures, which is the likely cause of any warning on its trajectory's energy.", "known_errors": ["Against 15 barriers of small molecules on Ru, Rh, Ir and NiAl, derived from measurements (three are those of functionals that match molecular beams, one of them RPBE), the mean absolute error was 0.41 eV (46% of the mean size) in rev-vdW-DF2, 0.50 (55%) in r²SCAN+rVV10, 0.35 (39%) in optB88-vdW and 0.16 (18%) in RPBE. On average rev-vdW-DF2 put the 7 from the gas 0.56 eV (77%) too low, the 5 splittings on the surface 0.29 eV (31%) too low and the 3 recombinations 0.28 eV (22%) too high. In rev-vdW-DF2, 29 differences between them of over 0.2 eV (0.87 on average) were 58% off, and 86% had the right sign. So rev-vdW-DF2 missed our pass mark (0.2 eV and 25%, with differences under 50% off and 85% right in sign). RPBE met it. Trends between faces are barely tested. No measured case had a halogen, a precursor or a large ligand, or was on Mo or a silicide.", "In all 26 whole reactions that were checked against tabulated enthalpies (of metal halides, carbonyls and RuO₄), all four methods put the way from the gaseous precursor to the film too far uphill, by a mean 1.6 to 1.9 eV a molecule (47% to 57% of the mean size). Their spread doesn't show this error, and how it's shared among the steps is unknown.", "A random 162 steps were searched again on PET-MAD alone, about three times as hard and from another seed. In rev-vdW-DF2 its top was over 0.1 eV lower (about 14% of a typical barrier) in 24, and that much higher in 11. Only 10 of the lower ones were converged saddles that lead to the products, and those were at most 0.5 eV lower.", "As a test of the program alone, VASP made r²SCAN+rVV10 single points on the same structures for 1099 steps of smaller fragments without spin. Its barriers differed from our DFT code's by a mean 0.004 eV (0.6% of their mean size), and by at most 0.03."], "outcome": "The top is a saddle that was converged on DFT's forces, with a negative curvature along its mode. DFT relaxations from its two sides gave the structures before and after it. Those could stop at 0.05 eV/Å, so either may be a shelf and no true minimum.", "top_above_the_reactants_eV": {"rev-vdW-DF2": 0.68, "r²SCAN+rVV10": 0.75, "optB88-vdW": 0.71, "RPBE": 0.76, "range": "0.08 eV, 11% of their mean size (0.07 eV without RPBE)"}, "reaction_energy_eV": {"rev-vdW-DF2": 0.18, "r²SCAN+rVV10": 0.2, "optB88-vdW": 0.21, "RPBE": 0.2, "range": "0.03 eV, 15% of their mean size (0.03 eV without RPBE)", "signs": "agree"}, "rates": {"about": "By transition-state theory, at kT/h over the highest in free energy of the top and the two sides, with no tunnelling, diffusion or count of equivalent paths. Where two fragments meet, a constant is per site, and is to be multiplied by both coverages. The adsorbate's atoms vibrate harmonically on a rigid slab, with imaginary modes and those under 50 cm⁻¹ raised to that, which understates the entropy of what is loosely bound.", "°C": [200, 300, 400], "forward": {"rev-vdW-DF2_zero_point_change_to_the_top_eV": -0.01, "rev-vdW-DF2_prefactor_over_the_top_at_300_°C_per_s": "3.3e+12", "log10_rate_constant_per_s": {"rev-vdW-DF2": [5.4, 6.7, 7.6], "r²SCAN+rVV10": [4.7, 6.0, 7.0], "optB88-vdW": [5.1, 6.4, 7.4], "RPBE": [4.6, 6.0, 7.0], "range": [0.8, 0.7, 0.6], "range_without_RPBE": [0.7, 0.7, 0.6]}}, "backward": {"rev-vdW-DF2_zero_point_change_to_the_top_eV": -0.01, "rev-vdW-DF2_prefactor_over_the_top_at_300_°C_per_s": "1.8e+12", "log10_rate_constant_per_s": {"rev-vdW-DF2": [7.1, 8.0, 8.6], "r²SCAN+rVV10": [6.5, 7.6, 8.3], "optB88-vdW": [7.0, 8.0, 8.6], "RPBE": [6.5, 7.5, 8.2], "range": [0.6, 0.5, 0.4], "range_without_RPBE": [0.6, 0.4, 0.3]}}}, "in_rev-vdW-DF2": {"apart": {"Ta(NH)F2*": "Ta to 1 N and 4 Ta; F to 1 Ta; N to 2 Ta", "TaF2*": "Ta to 2 N and 4 Ta; F to 1 Ta", "NH*": "N to 3 Ta"}, "along_the_path": {"before": {"eV_against_the_top_on_the_structures_mesh": -0.58, "parting_Ta1–N4_Å": 2.12, "bonded": "Ta to 2 N and 4 Ta; F to 1 Ta; N to 2 Ta"}, "top": {"eV_against_the_top_on_the_structures_mesh": 0.0, "parting_Ta1–N4_Å": 3.1, "bonded": "Ta to 2 N and 3 Ta; F to 1 Ta; N to 2 Ta"}, "after": {"eV_against_the_top_on_the_structures_mesh": -0.04, "parting_Ta1–N4_Å": 3.52, "bonded": "Ta to 2 N and 4 Ta; F to 1 Ta; N to 3 Ta"}}, "at_the_top": {"bonds_to_the_slab_Å": {"Ta1–N(s)": [1.95, 2.09], "Ta1–Ta(s)": [2.88, 2.94, 3.0], "F3–Ta(s)": [2.11], "N4–Ta(s)": [2.04, 2.18]}, "own_bonds_Å": {"Ta1–F2": 1.91, "Ta1–F3": 2.08, "N4–H5": 1.03}, "bader_charge_e": -0.61, "bader_charges_e": {"Ta1": 1.84, "F2": -0.68, "F3": -0.73, "N4": -1.4, "H5": 0.36}, "work_function_eV": {"clean": 4.28, "with_it": 4.67}, "d_band_centre_of_the_bonded_atoms_when_clean_eV": 0.9, "largest_move_of_a_slab_atom_Å": 0.17, "wavenumbers_cm-1": "58 104 118 129 148 166 193 348 396 436 550 611 636 804 3340", "structure_Å": "Ta1 0.00 0.00 1.05; F2 -0.42 -0.10 2.91; F3 1.94 0.59 1.52; N4 -2.74 1.32 0.50; H5 -2.56 1.20 1.51; Ta(s) -1.73 0.43 -1.21; Ta(s) 0.35 -2.21 -0.85; N(s) 0.36 1.05 -0.72; Ta(s) 2.55 0.40 -0.48; N(s) -1.24 -1.21 0.16; Ta(s) -2.95 3.08 -0.51"}}, "doubts": ["Some of these results are doubtful; see the notes after them."], "notes_on_the_results": {"doubts": ["On a rigid slab the saddle has no imaginary mode, so its lowest one is left out of the rates."]}, "run_times": ["a search for a fragment's poses with the learned potential PET-MAD (101 atoms): 415 s on 16 vCPUs (AMD EPYC).", "a search for a step's saddles with the learned potential PET-MAD (101 atoms): 682 s on 16 vCPUs (Intel Xeon).", "rev-vdW-DF2 search for a saddle and its ends in our DFT code, with the learned potential PET-MAD choosing the steps, 2 runs (101 atoms): 544 to 2,136 s each on 16 vCPUs (AMD EPYC, Intel Xeon).", "rev-vdW-DF2 relaxation of a slab in our DFT code (96 atoms): 72 s on 16 vCPUs (AMD EPYC).", "rev-vdW-DF2 single point on a slab in our DFT code, with a search for lower electronic states, 3 runs (96 to 101 atoms): 51 to 1,550 s each on 16 vCPUs (AMD EPYC, Intel Xeon).", "r²SCAN+rVV10 single point on a slab in our DFT code, with a search for lower electronic states, 2 runs (96 to 101 atoms): 335 to 514 s each on 16 vCPUs (AMD EPYC, Intel Xeon).", "optB88-vdW single point on a slab in our DFT code, with a search for lower electronic states, 2 runs (96 to 101 atoms): 78 to 200 s each on 16 vCPUs (AMD EPYC, Intel Xeon).", "RPBE single point on a slab in our DFT code, with a search for lower electronic states, 2 runs (96 to 101 atoms): 127 to 153 s each on 16 vCPUs (Intel Xeon).", "searches for saddles and their ends with a learned potential, and not DFT (101 atoms): 15 s on one shared H100.", "rev-vdW-DF2 force constants of an adsorbate by finite differences in our DFT code (101 atoms): 870 s on 16 vCPUs (Intel Xeon)."]}